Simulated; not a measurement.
{"formula": "ThRhAl", "space_group": "P-62m", "property": "core-level binding energy in X-ray photoemission", "of": {"line": "Rh 3d5/2"}, "method": {"name": "HSE06 without the valence electrons' spin–orbit coupling, with a core electron lifted to the Fermi level on one atom in a supercell of 72 atoms, and the valence electrons relaxed (ΔSCF)", "program": "dft", "known_error": "In our tests without moments, this calculation in HSE06 put 15 measured lines of elements past Ti too low by 0.4 to 2.8 eV, so only differences between one element's crystals should be set against measurements."}, "notes": ["The sites of Rh are numbered as the structure lists them, and a value without a site is the mean over its atoms.", "The energies are the calculation's own, with no measured line to set their scale. In the supercell, the DFT code's search for a lower state of the electrons was off. Satellites, vibrations and surfaces are left out."], "values": {"binding_energy_from_the_fermi_level_eV": 305.31, "binding_energy_from_the_fermi_level_by_site_eV": {"Rh1": 305.32, "Rh2": 305.31}, "counted_from": "the Fermi level"}, "structure": {"cell": {"a": 7.157, "c": 4.163}, "sites": [["Th", "3f", 0.4204, 0, 0], ["Rh", "1a", 0, 0, 0], ["Rh", "2d", "1/3", "2/3", 0.5], ["Al", "3g", 0.7732, 0, 0.5]], "relaxed_in": "r²SCAN", "starting_structure": "a calculated one from the Materials Project"}, "ground_state": {"method": "r²SCAN", "program": "dft", "energy_above_hull_meV_per_atom": 0, "magnetic_order": "none"}, "notes_on_the_results": {"notes": ["The same calculation in plain r²SCAN gives a mean of 307.52 eV. Part of that difference is the core's own, and alike in all of the element's crystals."]}, "run_times": {"this_property": ["HSE06 single point (9 atoms, 216 k-points): 65 s on 16 vCPUs (AMD EPYC).", "HSE06 ΔSCF core-level binding energy from a ground state and a spin-polarised core-hole run, 2 runs (72 atoms, 3×3×3 k-mesh): 2.5 to 5.3 h each on 32 vCPUs (Intel Xeon).", "r²SCAN single point (9 atoms, 216 k-points): 25 s on 4 vCPUs (Intel Xeon).", "r²SCAN ΔSCF core-level binding energy from a ground state and a spin-polarised core-hole run, 2 runs (72 atoms, 3×3×3 k-mesh): 7.4 to 16 min each on 16 vCPUs.", "Together these used 256 vCPU-hours."]}}